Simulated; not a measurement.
{"formula": "C7H6N2O5", "space_group": "Cc", "property": "Bader charges", "method": {"name": "r²SCAN+rVV10, with Bader's analysis of the density", "program": "our DFT code", "known_error": "In our tests on over 100 crystals, our DFT code's and VASP's mean charges of an element differed by 0.01 e in the median, and by about 0.3 e at most, in perchlorates, where our DFT code's match a calculation with all the electrons."}, "notes": ["Sites are numbered by element in the order of the structure's list, and are given only where an element's atoms differ by 0.05 e or more.", "A Bader charge is not an oxidation state: in a salt it's usually smaller, and in an alloy it also counts how the atoms share the space.", "Our own script averages the atoms' charges, and gives any maximum of the density on a bond between two like atoms of a non-metal or metalloid to those atoms.", "The remaining notes are on the crystal's structure and ground state.", "In a crystal of molecules, the gap in r²SCAN+rVV10 was typically 35 to 45% narrower than by G₀W₀ in our tests."], "caution": "The crystal's structure or ground state is in some doubt; see the notes after the results.", "structure": {"cell": {"a": 3.552, "b": 14.703, "c": 14.578, "beta": 92.3}, "sites": [["C", "4a", 0, 0.0228, 0], ["C", "4a", 0.0593, 0.0662, 0.4725], ["C", "4a", 0.0934, 0.0479, 0.0894], ["C", "4a", 0.1977, 0.1284, 0.5367], ["C", "4a", 0.2464, 0.0148, 0.6522], ["C", "4a", 0.2724, 0.1984, 0.7638], ["C", "4a", 0.2968, 0.1069, 0.6282], ["H", "4a", 0.1163, 0.2607, 0.7484], ["H", "4a", 0.0589, 0.1173, 0.1118], ["H", "4a", 0.0826, 0.1456, 0.786], ["H", "4a", 0.3827, 0.4275, 0.4522], ["H", "4a", 0.4936, 0.2106, 0.8159], ["H", "4a", 0.4911, 0.4116, 0.903], ["O", "4a", 0.091, 0.2817, 0.5535], ["O", "4a", 0.0876, 0.4751, 0.2904], ["O", "4a", 0.2724, 0.0983, 0.2613], ["O", "4a", 0.4036, 0.2368, 0.437], ["O", "4a", 0.4548, 0.1717, 0.6808], ["N", "4a", 0.2355, 0.2229, 0.5074], ["N", "4a", 0.3749, 0.0215, 0.241]], "relaxed_in": "r²SCAN+rVV10", "starting_structure": "a measured one from the Crystallography Open Database"}, "values": {"mean_charges_e": {"C": 0.24, "H": 0.1, "O": -0.62, "N": 0.38}, "charges_of_unlike_sites_e": {"C1": 0.03, "C2": 0.02, "C3": 0.01, "C4": 0.23, "C5": 0.24, "C6": 0.42, "C7": 0.74, "H1": 0.08, "H2": 0.15, "H3": 0.06, "H4": 0.11, "H5": 0.08, "H6": 0.15, "O1": -0.47, "O2": -0.49, "O3": -0.48, "O4": -0.48, "O5": -1.16}, "mean_basin_volumes_Å3": {"C": 9.2, "H": 5.9, "O": 15.2, "N": 6.8}}, "ground_state": {"method": "r²SCAN+rVV10", "program": "our DFT code", "energy_above_hull_meV_per_atom": 578, "magnetic_order": "none"}, "notes_on_the_results": {"notes": ["The remaining notes are on the crystal's structure and ground state.", "Its volume ends 9% smaller and its cell's a ends 8% shorter than in the measured structure from which it began. The calculation leaves out thermal and zero-point expansion."]}, "run_times": {"this_property": ["Our DFT code, r²SCAN+rVV10 single point with Bader charges (40 atoms, 144 k-points): 35 s on 16 vCPUs (AMD EPYC)."]}}